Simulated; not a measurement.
{"formula": "Na2CdMnCl6", "space_group": "R3", "property": "refractive index and optical absorption", "method": {"name": "r²SCAN+U by independent particles, moved to HSE06's gap, without excitons, local fields, phonons or spin–orbit coupling", "program": "dft", "known_error": "We have no test on magnets, and in our tests on 54 other crystals with direct gaps over 1.2 eV, it missed the refractive index measured below the gap by 3% on average."}, "notes": ["In a magnet one shift for all transitions is crude, and those within an ion's own shell, which colour many such crystals, are missing.", "The onsets share the error of HSE06's gap. We have no test on such salts of divalent manganese, and in our tests on ten ionic halides without moments, to which it gave 4 to 6 eV, HSE06 was 1.1 to 2.6 eV narrower than the measured band gap.", "The remaining notes are on the crystal's structure and ground state.", "In our tests on five chlorides and bromides, the gap in r²SCAN with a U was up to 1.5 eV too narrow.", "r²SCAN+U can choose the wrong magnetic order, or give one to a crystal that really has none."], "caution": "Some of these results are doubtful; see the notes after them.", "values": {"refractive_index_at_long_wavelengths": 1.74, "electronic_permittivity": 3.04, "refractive_index_at_589_nm": 1.78, "refractive_index_at_589_nm_by_polarisation": {"across c": 1.78, "along c": 1.77}, "birefringence_at_long_wavelengths": 0.002, "birefringence_at_589_nm": 0.001, "abbe_number": 34, "onset_of_direct_absorption_at_1_per_μm_eV": 4.87, "onset_above_band_gap_eV": 0.64, "onset_of_direct_absorption_at_10_per_μm_eV": 5.19, "direct_absorption_at_589_nm_per_μm": 0, "efficiency_of_an_ideal_solar_cell_0.5_μm_thick_by_direct_absorption_percent": 0.0}, "structure": {"cell": {"a": 6.776, "c": 17.892}, "sites": [["Na", "3a", 0, 0, 0], ["Na", "3a", 0, 0, 0.4981], ["Cd", "3a", 0, 0, 0.2024], ["Mn", "3a", 0, 0, 0.7013], ["Cl", "9b", 0.0454, 0.707, 0.7743], ["Cl", "9b", 0.0505, 0.3522, 0.2768]], "relaxed_in": "r²SCAN+U (U = 1.7 eV on Mn)", "starting_structure": "a calculated one from the Alexandria database"}, "ground_state": {"method": "r²SCAN+U", "program": "dft", "energy_above_hull_meV_per_atom": 21, "magnetic_order": "antiferromagnetic"}, "notes_on_the_results": {"notes": ["Every transition is moved up by 0.69 eV, which makes the least direct gap 4.23 eV, as in HSE06. That is also its band gap.", "The transition across r²SCAN+U's least direct gap is forbidden or nearly so: its Kane energy 2|p|²/m is under 0.01 eV. The first transition at that point whose mean Kane energy is 1 eV or more lies 0.95 eV higher.", "Direct absorption that is under 1 per μm, but can still matter in a thick piece, begins at the least direct gap of 4.23 eV.", "The polarisations' onsets lie close together: their spread, from where one reaches 1 per μm to where all do, is 0.06 eV.", "The order of its spins splits polarisations that the given structure makes alike, so the spread of the onsets is unsure, and the birefringence may owe something to that order."]}, "run_times": {"this_property": ["HSE06 single point with band energies (20 atoms, 12 k-points, bands at 7 k-points, spin-polarised): 87 s on 16 vCPUs (AMD EPYC).", "r²SCAN+U single point with independent-particle optics (20 atoms, 108 k-points, 193 bands, k·p interpolation between the k-points, spin-polarised): 4.7 min on 16 vCPUs (Intel Xeon).", "r²SCAN+U single point with independent-particle optics (20 atoms, 108 k-points, 1 k-point for the optics, 55 empty bands, spin-polarised): 1.7 min on 16 vCPUs (Intel Xeon).", "Together these used 2.1 vCPU-hours."]}}